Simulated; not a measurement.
{"formula": "Cs2NaGdBr6", "space_group": "Fm-3m", "property": "band gap", "method": {"name": "HSE06, without phonons or spin–orbit coupling", "program": "dft", "known_error": "In our tests on ten ionic halides to which it gave 4 to 6 eV, HSE06 was 1.1 to 2.6 eV narrower than the measured band gap."}, "notes": ["HSE06 with spin–orbit coupling isn't set up here for magnets.", "The remaining notes are on the crystal's structure and ground state.", "r²SCAN+rVV10 can choose the wrong magnetic order, or give one to a crystal that really has none."], "caution": "The crystal's structure or ground state is in some doubt; see the notes after the results.", "values": {"band_gap_eV": 5.26, "gap_type": "direct", "valence_top_at": "Γ", "conduction_bottom_at": "Γ", "least_direct_gap_eV": 5.26, "band_gap_with_spin_orbit_eV": null}, "structure": {"cell": {"a": 11.261}, "sites": [["Cs", "8c", 0.25, 0.25, 0.25], ["Na", "4a", 0, 0, 0], ["Gd", "4b", 0.5, 0.5, 0.5], ["Br", "24e", 0.2519, 0, 0]], "relaxed_in": "r²SCAN+rVV10", "starting_structure": "a calculated one from the Open Quantum Materials Database"}, "ground_state": {"method": "r²SCAN+rVV10", "program": "dft", "energy_above_hull_meV_per_atom": 0, "band_gap_eV": 3.6, "magnetic_order": "ferromagnetic", "kind_of_order_is_decided_in_this_method": false}, "notes_on_the_results": {"notes": ["Both edges belong to the majority spin.", "The remaining notes are on the crystal's structure and ground state.", "The magnetic order is undecided, since the lowest states are too close to rank with confidence. The spins lie 8.0 Å or more apart and hardly couple, so they would be paramagnetic at all but the lowest temperatures."]}, "run_times": {"this_property": ["HSE06 single point with band energies (10 atoms, 16 k-points, bands at 2 k-points, spin-polarised): 20 s on 16 vCPUs (Intel Xeon)."]}}